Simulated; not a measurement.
{"formula": "Bi2O2(SeO4)", "space_group": "Ccce", "property": "point defect", "of": {"defect": "S on O's site", "site": ["O", "16i", 0.1569, 0.1803, 0.4063]}, "method": {"name": "r²SCAN supercell at one k-point, searched from several starting structures in PBEsol, corrected for its size, and set against HSE06's band edges", "program": "VASP 6.6.1, with our DFT code for the band edges and the permittivity, and pydefect 0.10.1 for the correction"}, "notes": ["The band edges are HSE06's, by our DFT code, 3.5 eV apart. Aligned by the mean electrostatic potential, HSE06's valence-band top lies 0.53 eV below r²SCAN's, and its conduction-band bottom 0.29 eV above r²SCAN's, whose gap is 2.70 eV with the supercell's settings. These values leave out spin–orbit coupling, which narrows the ground state's gap by 0.48 eV. Unless it is said below, a deep level stays put while those edges move, so its depth changes by that edge's shift.", "The remaining notes are on the crystal's structure and ground state.", "With spin–orbit coupling a gap in r²SCAN is usually too narrow, so it needn't be nearer the real one than the gap without."], "caution": "Some of these results are doubtful; see the notes after them.", "structure": {"origin_choice": 2, "cell": {"a": 5.727, "b": 15.221, "c": 5.746}, "sites": [["Bi", "8f", 0, 0.5788, 0.25], ["Se", "4a", 0, 0.25, 0.25], ["O", "8h", 0.25, 0, 0.0116], ["O", "16i", 0.1569, 0.1803, 0.4063]], "relaxed_in": "r²SCAN", "starting_structure": "a guess, made by putting other elements into another crystal's structure, and relaxing or resizing it with learned potentials"}, "values": {"stable_charges": null, "transition_levels": null, "formation_energy_with_fermi_level_at_valence_band_top_eV": null, "formation_energy_with_fermi_level_in_mid_gap_eV": null}, "ground_state": {"method": "r²SCAN", "program": "our DFT code", "energy_above_hull_meV_per_atom": 9, "magnetic_order": "none"}, "notes_on_the_results": {"notes": ["Charges from +4 to −2 were calculated, in a supercell of 72 atoms whose images lie 10.0 Å apart. There, at one mean-value k-point, away from Γ, VASP relaxed 23 defect structures with PBEsol, and then, with r²SCAN, the best at each charge that the defect held. A relaxation stops, often at its first step in the second functional, once it is predicted to gain under 4 meV more in the first or 8 meV in the second, and that gain is counted. One that runs out of steps may have up to 50 meV left. The size correction (after Kumagai and Oba) uses a static permittivity of 23 to 63 by axis. Of two sites it is on the one that is lowest at a charge of 0, by 0.48 eV in PBEsol. Its other charges were started only there, and on another site its levels may differ.", "The defect's levels aren't settled, since at a charge of −2 the whole cell rearranged. Started from the same rearrangement, the perfect supercell gains nothing that matters in PBEsol, so the rearrangement is the defect's own, and reaches too far for this cell.", "The study goes on without counting those runs of the defect, so none of the numbers below is settled. As the Fermi level rises through the gap, the defect's charge goes from +4 to +3, then +2, then 0, then −2. (+4/+3) lies 0.74 eV above the valence-band top and 2.79 eV below the conduction-band bottom. (+3/+2) lies 1.25 eV above the valence-band top and 2.28 eV below the conduction-band bottom. (+2/0) lies 1.66 eV above the valence-band top and 1.87 eV below the conduction-band bottom. It takes more than one electron at once, but there the charge +1 lies 0.07 eV higher with its hole self-trapped (and its self-interaction taken out), so near that a negative U isn't shown. (0/−2) lies 2.36 eV above the valence-band top and 1.17 eV below the conduction-band bottom. It takes more than one electron at once (negative U), and there the charge −1 lies 0.47 eV higher.", "At a charge of 0, it has 1 O at 1.78 Å, where O had 1 Se at 1.65 Å (of which 1 Se is now 2.59 Å away), and lies 1.1 Å off the site. At a charge of +2, it has 1 O at 1.64 Å, where O had 1 Se at 1.65 Å (of which 1 Se is now 2.21 Å away), and lies 0.6 Å off the site. At a charge of −2, it has 1 Se at 2.19 Å and 2 Bi at 2.81 Å, where O had 1 Se at 1.65 Å and 2 Bi at 2.66 Å, and lies 0.8 Å off the site, and one O atom has moved 1.3 Å away from the defect's site. At a charge of +3, with one unpaired electron and 68% of the atoms' spin on one S and one O, it has 1 O at 1.52 Å, where O had 1 Se at 1.65 Å (of which 1 Se is now 2.28 Å away), and lies 0.6 Å off the site, and 2 Se atoms have moved 0.6 to 0.7 Å away from the defect's site. At a charge of +4, it has 1 O at 1.49 Å, where O had 1 Se at 1.65 Å (of which 1 Se is now 2.34 Å away), and lies 0.6 Å off the site, and one Se atom has moved 0.8 Å away from the defect's site.", "Formation energy, not settled: 8.18 eV with the Fermi level in mid-gap (2.88 eV at the valence-band top and 5.84 eV at the conduction-band bottom), with chemical potentials, counted from the elements at 0 K, of −5.48 eV for S and −0.28 eV for O, in equilibrium with solid Bi₁₄O₁₆(SeO₄)₅ (structure by analogy), solid Bi₂O(SeO₄)₂ (structure by analogy), solid Bi₂O₂(SO₄) from OQMD and solid Bi₂O₂(SeO₃) from the Materials Project. By these energies the crystal can't form from O₂ at 1000 K and 1 bar (−1.10 eV for O), so, of the growths that its competing phases allow, the one that needs the least of that gas is taken, whether or not it is the best. These energies put the crystal 9 meV per atom above its competing phases of other formulas, which is within the functional's error, so it is taken as level with them, which narrows the chemical potentials' range or fixes them.", "At a charge of −2 the defect can capture a hole from the valence-band top, which frees 1.88 eV. Its luminescence isn't settled, since its levels aren't, so these numbers are only for information. The atoms then move, by 16.5 amu^½ Å in mass-weighted distance, and give 1.05 eV to phonons, so the emission peaks at 0.84 eV. Of that relaxation, 0.26 eV is the correction for the cell's size, mostly for the ions' polarisation beyond it. The motion and its forces are only those within the cell. By the forces that set off that motion, the phonons' mean energy is 25 meV, and so the Huang–Rhys factor is 42. That makes the band 0.38 eV wide at half its height in the cold, and 0.57 eV at 300 K. The two states' parabolas cross 0.17 eV up, which is the classical barrier to capture without light. Any error in HSE06's gap passes into these energies. This capture is at the level (−1/−2), 1.88 eV above the valence-band top and 1.65 eV below the conduction-band bottom. That isn't among the levels above, since the state at a charge of −1 misses being stable by 0.47 eV where it comes nearest. In that state, with one unpaired electron and 74% of the atoms' spin on two O and one Se, it has 1 O at 1.71 Å, where O had 1 Se at 1.65 Å (of which 1 Se is now 2.71 Å away), and lies 1.2 Å off the site.", "At a charge of −2 at least one starting structure didn't settle, or rearranged the whole cell, and is left out.", "These further numbers aren't settled. Another state at a charge of −2 isn't counted, since the whole cell rearranged. If it is counted, then by r²SCAN's own states, at +4, +3, +2, +1, 0, −1 and −2, without the trapped one, (0/−2) lies 1.41 eV below the conduction-band bottom.", "No charge more positive than +4 was calculated, though it may reach one, so a level may be missing, and the formation energy too high. An electron that might trap itself beside it wasn't sought. Only the nearest neighbours are listed, so longer bonds may be left out.", "The remaining notes are on the crystal's structure and ground state.", "Without spin–orbit coupling, a wide gap in r²SCAN of an oxide of Bi is typically within about 10% of the measured edge of absorption."], "on_the_method": {"known_error": "This sort of defect wasn't checked systematically, but donors' levels deeper than 0.1 eV were 0.4 eV from measured ones on average, and anion vacancies' 0.6 eV; formation energies were 0.5 eV off for Schottky and Frenkel pairs, nearly all in halides, and a like calculation of neutral oxygen vacancies was 0.8 eV off."}}, "run_times": {"this_property": ["Our DFT code, r²SCAN single point, 2 runs (18 atoms): 10 s (36 k-points) and 22 s (160 k-points) on 4 vCPUs (AMD EPYC).", "Our DFT code, HSE06 single point with band energies (18 atoms, 36 k-points, bands at 3 k-points): 70 s on 16 vCPUs (AMD EPYC).", "Our DFT code, r²SCAN single point with band energies (18 atoms, 72 k-points, bands at 4 k-points): 17 s on 4 vCPUs (AMD EPYC).", "Our DFT code, r²SCAN DFPT Γ-point phonons, permittivity and Born charges with their ground state (18 atoms, 75 k-points, further k-points of its own for the field's response): 56 s on 16 vCPUs (AMD EPYC).", "pydefect, finite-size charge corrections, 32 runs: 2 to 5 s each on 4 vCPUs (AMD EPYC), summing to 76 s.", "Its runs, timed or not, include those on the perfect crystal, and any on an element, but not those behind its hull of competing phases."]}}